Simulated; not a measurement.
{"formula": "Ta4CoSi", "space_group": "I422", "property": "magnetic moments under pressure", "method": {"name": "r²SCAN, from cells of slightly less and more volume with the shape and atoms relaxed, at 0 K", "program": "dft", "known_error": "In our tests of r²SCAN on three strongly magnetic metals, the net moment's fall with pressure was within 12% of the measured one in two of them, but three times too small in YFe₂, and in 29 crystals whose d ln m/d ln V was 1 or more, another meta-GGA found no magnetic order in half, and typically differed by a factor of two in the rest."}, "notes": ["The values leave out spin–orbit coupling."], "caution": "The crystal's structure or ground state is in some doubt; see the notes after the results.", "values": {"log_moment_slope_with_log_volume": 10.7, "hydrostatic_bulk_modulus_GPa": 227}, "structure": {"cell": {"a": 6.154, "c": 4.973}, "sites": [["Ta", "8j", 0.1605, 0.6605, 0.25], ["Co", "2a", 0, 0, 0], ["Si", "2b", 0, 0, 0.5]], "relaxed_in": "r²SCAN", "starting_structure": "a calculated one from the Open Quantum Materials Database"}, "ground_state": {"method": "r²SCAN", "program": "dft", "energy_above_hull_meV_per_atom": 0, "magnetic_order": "antiferromagnetic"}, "notes_on_the_results": {"notes": ["With 2% less and more volume (steps of 0.02 in ln V), and the shape and atoms relaxed, in the same magnetic order, the pressure changes by +4.72 and −4.36 GPa, which is a bulk modulus of 227 GPa. Each 1% of volume changes a by 0.33% and c by 0.34%.", "The integral of the spin density's size, which is 0.14 μB per atom, changes by −22.98% when squeezed and by +19.68% when stretched, so d ln m/d ln V is 10.67.", "The remaining notes are on the crystal's structure and ground state.", "DFT often gives a metal weak moments that the real one lacks, so this one's may not be real."]}, "run_times": {"this_property": ["r²SCAN relaxation in a fixed cell, 6 runs (12 atoms, 448 k-points, spin-polarised): from 16 s (1 step) to 25 s (3 steps) on 16 vCPUs (AMD EPYC), summing to 2.0 min."]}}